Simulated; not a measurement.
{"formula": "HfTi2O", "space_group": "Cmmm", "property": "electron–phonon coupling and superconductivity", "method": {"name": "Harmonic phonons and their coupling to the electrons by linear response in r²SCAN, without spin–orbit coupling, and then the isotropic Eliashberg equations, with an assumed μ* of 0.13, the conventional value (arXiv:cond-mat/9604124), which we take at the phonons' root mean square energy", "program": "dft", "known_error": "In our tests on 39 superconductors it gave 0.3 to 5.5 times the measured transition temperature, and typically 1.3 times, on 20 its λ was typically 1.5 times the value inferred from experiment, and a few metals that hardly superconduct, or don't, got transitions of up to 12 K."}, "notes": ["The mesh of phonons stands for a supercell 12 Å wide. The electrons' smearing of 0.4 eV, with which the phonons were calculated, can hide a weak charge-density wave. For the sums over the Fermi surface, the phonons and their coupling were interpolated onto a much denser mesh.", "The anisotropic transition temperature is from equations that let the gap vary over the Fermi surface, and follow the density of states away from the Fermi level.", "With an eighth of the points on the mesh for the Fermi surface, λ comes out within 1%. The full mesh's density of states is within 3% of the converged one. The phonons' own mesh wasn't refined. At q = (0.5, 0.5, 0) and q = (0.5, 0.5, 0.5) in the reciprocal axes of the cell that is given, where a distortion would double the primitive cell, the phonons are merely interpolated, so an instability there could be missed.", "A transition temperature of zero means that none was found down to 0.1 K."], "structure": {"cell": {"a": 4.628, "b": 8.333, "c": 3.007}, "sites": [["Hf", "2a", 0, 0, 0], ["Ti", "4j", 0, 0.3275, 0.5], ["O", "2b", 0.5, 0, 0]], "relaxed_in": "r²SCAN", "starting_structure": "a calculated one, made by putting other elements into a structure from the Materials Project or the Crystallography Open Database and relaxing it with the learned potential PET-OMat"}, "values": {"electron_phonon_coupling_lambda": 0.29, "lambda_by_the_element_that_moves": {"Hf": 0.09, "Ti": 0.17, "O": 0.03}, "three_lowest_branches_share_of_lambda_percent": 31, "most_strongly_coupled_share_of_the_zone_that_gives_half_of_lambda_percent": 39, "superconducting_temperature_K": 0.0, "superconducting_temperature_at_other_mu_star_K": {"0.10": 0.1, "0.16": 0}, "superconducting_temperature_anisotropic_K": 0.1, "sommerfeld_coefficient_with_phonon_enhancement_mJ_per_K2_per_mol_of_formula_units": 5.9, "states_of_both_spins_at_fermi_level_per_eV_per_atom": 0.49, "plasma_energy_eV": 3.8, "root_mean_square_fermi_speed_1e6_m_per_s": 0.41, "coupling_weighted_logarithmic_mean_phonon_energy_meV": 25, "coupling_weighted_root_mean_square_phonon_energy_meV": 30, "lambda_times_mean_square_phonon_energy_meV2": 260, "phonon_energy_below_which_half_of_lambda_lies_meV": 26, "highest_phonon_energy_meV": 69}, "ground_state": {"method": "r²SCAN", "program": "dft", "energy_above_hull_meV_per_atom": 0, "magnetic_order": "none"}, "run_times": {"this_property": ["r²SCAN single point (4 atoms, 150 k-points): 5 s on 4 vCPUs (Intel Xeon 6975P-C).", "r²SCAN relaxation, 2 runs (4 atoms, 4 steps): 8 s (648 k-points) and 26 s (3,672 k-points) on 4 vCPUs (AMD EPYC 9R45).", "r²SCAN DFPT electron–phonon coupling with its ground state, Boltzmann resistivity and Eliashberg equations (4 atoms, 864 k-points, 32-point q-mesh, 16,384-point fine k- and q-mesh): 18 min on 60 vCPUs (Intel Xeon).", "Together these used 18 vCPU-hours."]}}